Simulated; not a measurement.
{"material": "amorphous Hf₀.₅Sr₀.₅O₁.₀₉N₀.₂₇ on 4H-SiC", "family": "amorphous insulators on GaN and silicon carbide", "design": {"channel": "4H-SiC", "host": "Sr", "guest": "Hf", "share": 0.5, "nitrogen": 0.2}, "what": "one periodic stack of amorphous Hf₀.₅Sr₀.₅O₁.₀₉N₀.₂₇ and 4H-SiC(0001), with two interfaces", "formula": "Hf21Sr21C120H24N14O54Si120", "method": "Quenched from the melt with the learned potential PET-MAD, and partly relaxed in r²SCAN with the channel's inner planes held. The barriers use this stack's line-up, HSE06 edges for the channel, and dielectric-dependent PBE0 edges for the vibrating glass. The channel is two mirrored halves, whose backs are capped with hydrogen and face each other across a gap.", "check_against_measurements": {"summary": "Barriers for holes were compared with 18 photoemission values from three groups, mostly of simple oxides on GaN. A change of insulator within one group's values was 0.63 eV off, against 1.03 eV for predicting no change, but among the metal oxides alone it was hardly better than predicting no change. Barriers for electrons failed the same check (1.6 eV off, no better than no change), and oxynitrides, the interface's own dipole and the other properties are unchecked.", "properties": {"barrier for holes": {"bar": "missed, with an error in a change of 0.63 eV, where 0.5 was allowed and predicting no change gives 1.03", "least_change_taken_as_resolved": "0.65 eV"}}, "failed": {"barrier for electrons": "an error in a change of 1.63 eV, against a bar of 0.50 and 1.60 for predicting no change"}}, "known_limit": "Against 12 measured cases on GaN and SiC, ten of this method's conduction edges were within about 0.8 eV, as often high as low. MgO's was about 3 eV too low, and that of an oxide of Al and Ti 1.5 eV too high. So a change in the barrier for electrons between insulators was no better than predicting none.", "caveats": ["By our own rule, a cell is partly crystallised if its cations' strongest Bragg peak is over half a perfect crystal's. Glassy ones have 0.15 to 0.4 of it, and some lie between.", "The hybrid's gaps of these glasses can miss those of real films by about 2 eV either way. Silica's is 9.9 eV against a measured 8.9 (Afanas'ev and Stesmans, 2000), and MgO's barriers on GaN are 2.3 eV for holes and 0.1 for electrons, against a measured 1.2 and 2.8 (Supardan and colleagues, 2019)."], "against_photoemission": "This very pair wasn't compared. In the check's Al₂Hf₂O₇ on 4H-SiC, the insulator's conduction edge over the channel's valence edge is 0.24 eV below one group's measured value, and the barrier for holes is 1.01 eV above one group's measured value. In the check's HfO₂ on 4H-SiC, the insulator's conduction edge over the channel's valence edge is 0.23 eV above one group's measured value, and the barrier for holes is 0.57 eV above one group's measured value. Nitrogen moves the valence edge, and this design may miss by another amount.", "quench_ps": 13.8, "partly_crystallised": false, "strongest_bragg_peak_of_the_cations": 0.298, "barriers_ev": {"electrons": -0.858, "holes": 1.879}, "r2scan_gap_at_one_k_point_ev": 0.803, "largest_force_left_ev_angstrom": 0.078, "structure_from_learned_potential": {"lattice_angstrom": [[9.228, 5.328, 0.0], [-9.228, 5.328, 0.0], [0.0, 0.0, 47.746]], "sites_fractional": [["Si", 0.9968, 0.5007, 0.5756], ["Si", 0.1618, 0.8344, 0.5747], ["Si", 0.9943, 0.0029, 0.5744], ["Si", 0.1624, 0.3344, 0.5724], ["Si", 0.3286, 0.6666, 0.5732], ["Si", 0.3234, 0.1666, 0.5726], ["Si", 0.4982, 0.5008, 0.5742], ["Si", 0.6625, 0.8353, 0.5751], ["Si", 0.4922, 0.0001, 0.5762], ["Si", 0.6594, 0.3308, 0.576], ["Si", 0.8316, 0.6657, 0.5765], ["Si", 0.8287, 0.1672, 0.5739], ["C", 0.1621, 0.6667, 0.5612], ["C", 0.3281, 0.0006, 0.5609], ["C", 0.1603, 0.1678, 0.5598], ["C", 0.3323, 0.501, 0.5605], ["C", 0.4953, 0.8347, 0.5616], ["C", 0.4957, 0.3337, 0.5612], ["C", 0.6652, 0.6671, 0.5622], ["C", 0.8281, 0.9999, 0.5605], ["C", 0.6601, 0.1659, 0.5615], ["C", 0.8287, 0.4984, 0.5622], ["C", 0.9947, 0.8334, 0.5617], ["C", 0.9968, 0.3356, 0.5608], ["Si", 0.1655, 0.6665, 0.5216], ["Si", 0.3327, 0.9999, 0.5215], ["Si", 0.1652, 0.1665, 0.5208], ["Si", 0.3336, 0.5003, 0.5211], ["Si", 0.4995, 0.8342, 0.5218], ["Si", 0.4998, 0.3336, 0.5215], ["Si", 0.667, 0.6669, 0.522], ["Si", 0.8322, 0.9997, 0.5215], ["Si", 0.6651, 0.1664, 0.5219], ["Si", 0.8325, 0.4996, 0.5222], ["Si", 0.9986, 0.833, 0.5219], ["Si", 0.9992, 0.334, 0.5214], ["C", 0.1667, 0.5, 0.5082], ["C", 0.3333, 0.8333, 0.5082], ["C", 0.1667, 1.0, 0.5082], ["C", 0.3333, 0.3333, 0.5082], ["C", 0.5, 0.6667, 0.5082], ["C", 0.5, 0.1667, 0.5082], ["C", 0.6667, 0.5, 0.5082], ["C", 0.8333, 0.8333, 0.5082], ["C", 0.6667, 1.0, 0.5082], ["C", 0.8333, 0.3333, 0.5082], ["C", 0.0, 0.6667, 0.5082], ["C", 0.0, 0.1667, 0.5082], ["Si", 0.1667, 0.5, 0.4685], ["Si", 0.3333, 0.8333, 0.4685], ["Si", 0.1667, 1.0, 0.4685], ["Si", 0.3333, 0.3333, 0.4685], ["Si", 0.5, 0.6667, 0.4685], ["Si", 0.5, 0.1667, 0.4685], ["Si", 0.6667, 0.5, 0.4685], ["Si", 0.8333, 0.8333, 0.4685], ["Si", 0.6667, 1.0, 0.4685], ["Si", 0.8333, 0.3333, 0.4685], ["Si", 0.0, 0.6667, 0.4685], ["Si", 0.0, 0.1667, 0.4685], ["C", 0.1667, 0.6667, 0.4553], ["C", 0.3333, 0.0, 0.4553], ["C", 0.1667, 0.1667, 0.4553], ["C", 0.3333, 0.5, 0.4553], ["C", 0.5, 0.8333, 0.4553], ["C", 0.5, 0.3333, 0.4553], ["C", 0.6667, 0.6667, 0.4553], ["C", 0.8333, 0.0, 0.4553], ["C", 0.6667, 0.1667, 0.4553], ["C", 0.8333, 0.5, 0.4553], ["C", 0.0, 0.8333, 0.4553], ["C", 0.0, 0.3333, 0.4553], ["Si", 0.1667, 0.6667, 0.4157], ["Si", 0.3333, 0.0, 0.4157], ["Si", 0.1667, 0.1667, 0.4157], ["Si", 0.3333, 0.5, 0.4157], ["Si", 0.5, 0.8333, 0.4157], ["Si", 0.5, 0.3333, 0.4157], ["Si", 0.6667, 0.6667, 0.4157], ["Si", 0.8333, 0.0, 0.4157], ["Si", 0.6667, 0.1667, 0.4157], ["Si", 0.8333, 0.5, 0.4157], ["Si", 0.0, 0.8333, 0.4157], ["Si", 0.0, 0.3333, 0.4157], ["C", 1.0, 0.5, 0.4027], ["C", 0.1667, 0.8333, 0.4027], ["C", 0.0, 0.0, 0.4027], ["C", 0.1667, 0.3333, 0.4027], ["C", 0.3333, 0.6667, 0.4027], ["C", 0.3333, 0.1667, 0.4027], ["C", 0.5, 0.5, 0.4027], ["C", 0.6667, 0.8333, 0.4027], ["C", 0.5, 1.0, 0.4027], ["C", 0.6667, 0.3333, 0.4027], ["C", 0.8333, 0.6667, 0.4027], ["C", 0.8333, 0.1667, 0.4027], ["Si", 1.0, 0.5, 0.363], ["Si", 0.1667, 0.8333, 0.363], ["Si", 0.0, 0.0, 0.363], ["Si", 0.1667, 0.3333, 0.363], ["Si", 0.3333, 0.6667, 0.363], ["Si", 0.3333, 0.1667, 0.363], ["Si", 0.5, 0.5, 0.363], ["Si", 0.6667, 0.8333, 0.363], ["Si", 0.5, 1.0, 0.363], ["Si", 0.6667, 0.3333, 0.363], ["Si", 0.8333, 0.6667, 0.363], ["Si", 0.8333, 0.1667, 0.363], ["C", 0.1667, 0.6667, 0.3498], ["C", 0.3333, 0.0, 0.3498], ["C", 0.1667, 0.1667, 0.3498], ["C", 0.3333, 0.5, 0.3498], ["C", 0.5, 0.8333, 0.3498], ["C", 0.5, 0.3333, 0.3498], ["C", 0.6667, 0.6667, 0.3498], ["C", 0.8333, 0.0, 0.3498], ["C", 0.6667, 0.1667, 0.3498], ["C", 0.8333, 0.5, 0.3498], ["C", 0.0, 0.8333, 0.3498], ["C", 0.0, 0.3333, 0.3498], ["H", 0.1667, 0.6667, 0.3274], ["H", 0.3333, 0.0, 0.3274], ["H", 0.1667, 0.1667, 0.3274], ["H", 0.3333, 0.5, 0.3274], ["H", 0.5, 0.8333, 0.3274], ["H", 0.5, 0.3333, 0.3274], ["H", 0.6667, 0.6667, 0.3274], ["H", 0.8333, 0.0, 0.3274], ["H", 0.6667, 0.1667, 0.3274], ["H", 0.8333, 0.5, 0.3274], ["H", 0.0, 0.8333, 0.3274], ["H", 0.0, 0.3333, 0.3274], ["Si", 0.0016, 0.507, 0.998], ["Si", 0.1738, 0.8406, 0.9994], ["Si", 0.0047, 0.0045, 0.0092], ["Si", 0.1664, 0.3386, 0.0003], ["Si", 0.3331, 0.6699, 0.9971], ["Si", 0.3386, 0.1704, 0.9983], ["Si", 0.5006, 0.5017, 0.0003], ["Si", 0.6606, 0.8298, 0.001], ["Si", 0.5031, 0.0013, 0.9998], ["Si", 0.6691, 0.3364, 0.9983], ["Si", 0.8364, 0.677, 0.9988], ["Si", 0.8364, 0.1738, 0.9991], ["C", 0.1682, 0.6713, 0.0122], ["C", 0.3374, 0.0046, 0.0126], ["C", 0.1713, 0.1728, 0.0136], ["C", 0.334, 0.5041, 0.0127], ["C", 0.498, 0.8339, 0.0133], ["C", 0.5014, 0.3355, 0.013], ["C", 0.6672, 0.6681, 0.0135], ["C", 0.8337, 0.0009, 0.0127], ["C", 0.6683, 0.1683, 0.0133], ["C", 0.8359, 0.5073, 0.0118], ["C", 0.006, 0.8375, 0.0137], ["C", 0.0012, 0.3397, 0.0128], ["Si", 0.1672, 0.6673, 0.052], ["Si", 0.3348, 0.001, 0.0524], ["Si", 0.1688, 0.1688, 0.0536], ["Si", 0.3335, 0.5015, 0.0523], ["Si", 0.4988, 0.8328, 0.0526], ["Si", 0.5006, 0.3335, 0.0523], ["Si", 0.6662, 0.6658, 0.0528], ["Si", 0.8323, 0.0002, 0.0534], ["Si", 0.6668, 0.1673, 0.0524], ["Si", 0.8336, 0.501, 0.0517], ["Si", 0.001, 0.8325, 0.0536], ["Si", 0.9999, 0.3354, 0.0524], ["C", 0.1667, 0.5, 0.0658], ["C", 0.3333, 0.8333, 0.0658], ["C", 0.1667, 1.0, 0.0658], ["C", 0.3333, 0.3333, 0.0658], ["C", 0.5, 0.6667, 0.0658], ["C", 0.5, 0.1667, 0.0658], ["C", 0.6667, 0.5, 0.0658], ["C", 0.8333, 0.8333, 0.0658], ["C", 0.6667, 1.0, 0.0658], ["C", 0.8333, 0.3333, 0.0658], ["C", 0.0, 0.6667, 0.0658], ["C", 0.0, 0.1667, 0.0658], ["Si", 0.1667, 0.5, 0.1055], ["Si", 0.3333, 0.8333, 0.1055], ["Si", 0.1667, 1.0, 0.1055], ["Si", 0.3333, 0.3333, 0.1055], ["Si", 0.5, 0.6667, 0.1055], ["Si", 0.5, 0.1667, 0.1055], ["Si", 0.6667, 0.5, 0.1055], ["Si", 0.8333, 0.8333, 0.1055], ["Si", 0.6667, 1.0, 0.1055], ["Si", 0.8333, 0.3333, 0.1055], ["Si", 0.0, 0.6667, 0.1055], ["Si", 0.0, 0.1667, 0.1055], ["C", 0.1667, 0.6667, 0.1187], ["C", 0.3333, 0.0, 0.1187], ["C", 0.1667, 0.1667, 0.1187], ["C", 0.3333, 0.5, 0.1187], ["C", 0.5, 0.8333, 0.1187], ["C", 0.5, 0.3333, 0.1187], ["C", 0.6667, 0.6667, 0.1187], ["C", 0.8333, 0.0, 0.1187], ["C", 0.6667, 0.1667, 0.1187], ["C", 0.8333, 0.5, 0.1187], ["C", 0.0, 0.8333, 0.1187], ["C", 0.0, 0.3333, 0.1187], ["Si", 0.1667, 0.6667, 0.1582], ["Si", 0.3333, 0.0, 0.1582], ["Si", 0.1667, 0.1667, 0.1582], ["Si", 0.3333, 0.5, 0.1582], ["Si", 0.5, 0.8333, 0.1582], ["Si", 0.5, 0.3333, 0.1582], ["Si", 0.6667, 0.6667, 0.1582], ["Si", 0.8333, 0.0, 0.1582], ["Si", 0.6667, 0.1667, 0.1582], ["Si", 0.8333, 0.5, 0.1582], ["Si", 0.0, 0.8333, 0.1582], ["Si", 0.0, 0.3333, 0.1582], ["C", 1.0, 0.5, 0.1713], ["C", 0.1667, 0.8333, 0.1713], ["C", 0.0, 0.0, 0.1713], ["C", 0.1667, 0.3333, 0.1713], ["C", 0.3333, 0.6667, 0.1713], ["C", 0.3333, 0.1667, 0.1713], ["C", 0.5, 0.5, 0.1713], ["C", 0.6667, 0.8333, 0.1713], ["C", 0.5, 1.0, 0.1713], ["C", 0.6667, 0.3333, 0.1713], ["C", 0.8333, 0.6667, 0.1713], ["C", 0.8333, 0.1667, 0.1713], ["Si", 1.0, 0.5, 0.2109], ["Si", 0.1667, 0.8333, 0.2109], ["Si", 0.0, 0.0, 0.2109], ["Si", 0.1667, 0.3333, 0.2109], ["Si", 0.3333, 0.6667, 0.2109], ["Si", 0.3333, 0.1667, 0.2109], ["Si", 0.5, 0.5, 0.2109], ["Si", 0.6667, 0.8333, 0.2109], ["Si", 0.5, 1.0, 0.2109], ["Si", 0.6667, 0.3333, 0.2109], ["Si", 0.8333, 0.6667, 0.2109], ["Si", 0.8333, 0.1667, 0.2109], ["C", 0.1667, 0.6667, 0.2241], ["C", 0.3333, 0.0, 0.2241], ["C", 0.1667, 0.1667, 0.2241], ["C", 0.3333, 0.5, 0.2241], ["C", 0.5, 0.8333, 0.2241], ["C", 0.5, 0.3333, 0.2241], ["C", 0.6667, 0.6667, 0.2241], ["C", 0.8333, 0.0, 0.2241], ["C", 0.6667, 0.1667, 0.2241], ["C", 0.8333, 0.5, 0.2241], ["C", 0.0, 0.8333, 0.2241], ["C", 0.0, 0.3333, 0.2241], ["H", 0.1667, 0.6667, 0.2466], ["H", 0.3333, 0.0, 0.2466], ["H", 0.1667, 0.1667, 0.2466], ["H", 0.3333, 0.5, 0.2466], ["H", 0.5, 0.8333, 0.2466], ["H", 0.5, 0.3333, 0.2466], ["H", 0.6667, 0.6667, 0.2466], ["H", 0.8333, 0.0, 0.2466], ["H", 0.6667, 0.1667, 0.2466], ["H", 0.8333, 0.5, 0.2466], ["H", 0.0, 0.8333, 0.2466], ["H", 0.0, 0.3333, 0.2466], ["Sr", 0.1154, 0.7636, 0.7246], ["Hf", 0.7295, 0.1119, 0.8783], ["N", 0.7783, 0.7116, 0.8223], ["N", 0.6716, 0.3295, 0.9636], ["Sr", 0.9249, 0.4775, 0.8639], ["O", 0.6572, 0.8353, 0.6089], ["Hf", 0.139, 0.0425, 0.7668], ["O", 0.8286, 0.2175, 0.8069], ["O", 0.7251, 0.9791, 0.8477], ["O", 0.7077, 0.2766, 0.9046], ["Hf", 0.5387, 0.2612, 0.8836], ["O", 0.0933, 0.5653, 0.9013], ["N", 0.6425, 0.3257, 0.6126], ["Hf", 0.4834, 0.3086, 0.7639], ["O", 0.1142, 0.0944, 0.9225], ["Sr", 0.7015, 0.5289, 0.935], ["O", 0.171, 0.3459, 0.6071], ["O", 0.6328, 0.682, 0.7188], ["O", 0.8325, 0.2932, 0.6587], ["Hf", 0.483, 0.66, 0.7494], ["Sr", 0.2892, 0.7943, 0.6424], ["O", 0.5115, 0.2985, 0.8104], ["Sr", 0.7666, 0.8151, 0.8763], ["Sr", 0.5495, 0.0253, 0.7446], ["Hf", 0.6928, 0.5373, 0.7082], ["O", 0.235, 0.376, 0.6673], ["O", 0.6524, 0.8263, 0.9671], ["Hf", 0.2472, 0.8472, 0.8779], ["O", 0.862, 0.5959, 0.7327], ["N", 0.6921, 0.001, 0.915], ["O", 0.3385, 0.0654, 0.6659], ["O", 0.4737, 0.3516, 0.9115], ["O", 0.8505, 0.946, 0.6645], ["Sr", 0.1876, 0.2013, 0.8771], ["O", 0.363, 0.7124, 0.7241], ["O", 0.5059, 0.9942, 0.9648], ["O", 0.6253, 0.8414, 0.7636], ["O", 0.1752, 0.8504, 0.9646], ["Hf", 0.9408, 0.138, 0.832], ["O", 0.3558, 0.7871, 0.8513], ["O", 0.4096, 0.6544, 0.6617], ["O", 0.4909, 0.5025, 0.61], ["N", 0.3242, 0.1666, 0.9631], ["O", 0.5137, 0.358, 0.722], ["Hf", 0.5192, 0.8072, 0.9346], ["Hf", 0.99, 0.8711, 0.8231], ["O", 0.6591, 0.4621, 0.8627], ["Hf", 0.167, 0.6836, 0.938], ["O", 0.0526, 0.9799, 0.7293], ["Hf", 0.6085, 0.5092, 0.8254], ["Sr", 0.572, 0.8146, 0.8148], ["Sr", 0.6772, 0.0165, 0.6399], ["O", 0.8319, 0.1721, 0.6073], ["O", 0.9988, 0.0185, 0.608], ["Sr", 0.2819, 0.1984, 0.6985], ["Sr", 0.3435, 0.5903, 0.8801], ["O", 0.3199, 0.6109, 0.7829], ["Hf", 0.2516, 0.5516, 0.6942], ["Hf", 0.2392, 0.0171, 0.9311], ["N", 0.9371, 0.2419, 0.8707], ["Sr", 0.0145, 0.3343, 0.9262], ["N", 0.9791, 0.0262, 0.7937], ["Hf", 0.3288, 0.4975, 0.6303], ["Hf", 0.3125, 0.4386, 0.7996], ["O", 0.9934, 0.5025, 0.6102], ["Hf", 0.3333, 0.3471, 0.9421], ["Sr", 0.0171, 0.8735, 0.6393], ["O", 0.7906, 0.1416, 0.7279], ["O", 0.4414, 0.5348, 0.8347], ["Sr", 0.2532, 0.7823, 0.8064], ["N", 0.765, 0.5349, 0.6705], ["O", 0.8489, 0.7162, 0.966], ["O", 0.0925, 0.8453, 0.7824], ["O", 0.1601, 0.8338, 0.6085], ["N", 0.332, 0.6803, 0.9614], ["N", 0.4754, 0.0014, 0.6124], ["Hf", 0.4524, 0.1564, 0.6296], ["O", 0.3113, 0.171, 0.6069], ["O", 0.5656, 0.6875, 0.9098], ["Sr", 0.8825, 0.9701, 0.9462], ["O", 0.1672, 0.3316, 0.9664], ["O", 0.1272, 0.6283, 0.6844], ["N", 0.529, 0.5228, 0.7777], ["O", 0.4972, 0.9846, 0.7971], ["Sr", 0.9688, 0.2478, 0.7633], ["Sr", 0.8854, 0.3734, 0.7041], ["N", 0.8407, 0.1673, 0.9641], ["O", 0.0157, 0.5222, 0.9633], ["O", 0.3194, 0.6508, 0.6079], ["O", 0.3451, 0.0943, 0.7518], ["O", 0.2603, 0.2713, 0.7719], ["N", 0.3461, 0.0637, 0.89], ["O", 0.3517, 0.8001, 0.9107], ["O", 0.2434, 0.3914, 0.9101], ["O", 0.1098, 0.816, 0.9126], ["O", 0.1232, 0.4055, 0.7222], ["Hf", 0.8198, 0.4432, 0.6355], ["O", 0.4959, 0.4987, 0.9657], ["Sr", 0.8061, 0.7372, 0.7681], ["Sr", 0.8196, 0.948, 0.7116], ["Sr", 0.6745, 0.6916, 0.6435], ["N", 0.9964, 0.9997, 0.8528], ["O", 0.0913, 0.7742, 0.8456], ["O", 0.1381, 0.3265, 0.8228], ["Sr", 0.0021, 0.1969, 0.6409], ["Hf", 0.6727, 0.1615, 0.9447], ["Hf", 0.6269, 0.1823, 0.8085], ["O", 0.6221, 0.187, 0.8516], ["O", 0.6431, 0.2633, 0.7683], ["O", 0.8338, 0.6585, 0.6114]]}, "structure_after_r2scan": {"lattice_angstrom": [[9.228, 5.328, 0.0], [-9.228, 5.328, 0.0], [0.0, 0.0, 47.746]], "sites_fractional": [["Si", 0.9979, 0.4987, 0.575], ["Si", 0.1638, 0.8322, 0.5743], ["Si", 0.9961, 0.001, 0.5739], ["Si", 0.1635, 0.3322, 0.5719], ["Si", 0.3296, 0.6644, 0.5728], ["Si", 0.3257, 0.1648, 0.5723], ["Si", 0.4997, 0.499, 0.5734], ["Si", 0.6641, 0.833, 0.5748], ["Si", 0.4941, 0.9983, 0.5756], ["Si", 0.6614, 0.3291, 0.5755], ["Si", 0.833, 0.6639, 0.5758], ["Si", 0.8306, 0.1651, 0.5737], ["C", 0.1634, 0.6648, 0.561], ["C", 0.3297, 0.9991, 0.5607], ["C", 0.1622, 0.166, 0.5598], ["C", 0.333, 0.4992, 0.5602], ["C", 0.4965, 0.8325, 0.5615], ["C", 0.4971, 0.3319, 0.5611], ["C", 0.6665, 0.6657, 0.5619], ["C", 0.8295, 0.9982, 0.5605], ["C", 0.6623, 0.1643, 0.5615], ["C", 0.83, 0.4968, 0.562], ["C", 0.9967, 0.832, 0.5616], ["C", 0.9978, 0.3337, 0.5607], ["Si", 0.1657, 0.6662, 0.5214], ["Si", 0.3329, 0.9996, 0.5214], ["Si", 0.1655, 0.1662, 0.5207], ["Si", 0.3336, 0.5, 0.5209], ["Si", 0.4996, 0.8339, 0.5217], ["Si", 0.5001, 0.3332, 0.5213], ["Si", 0.6672, 0.6667, 0.5218], ["Si", 0.8324, 0.9994, 0.5214], ["Si", 0.6655, 0.1661, 0.5218], ["Si", 0.8326, 0.4992, 0.5219], ["Si", 0.999, 0.8328, 0.5218], ["Si", 0.9994, 0.3336, 0.5213], ["C", 0.1667, 0.5, 0.5082], ["C", 0.3333, 0.8333, 0.5082], ["C", 0.1667, 1.0, 0.5082], ["C", 0.3333, 0.3333, 0.5082], ["C", 0.5, 0.6667, 0.5082], ["C", 0.5, 0.1667, 0.5082], ["C", 0.6667, 0.5, 0.5082], ["C", 0.8333, 0.8333, 0.5082], ["C", 0.6667, 1.0, 0.5082], ["C", 0.8333, 0.3333, 0.5082], ["C", 0.0, 0.6667, 0.5082], ["C", 0.0, 0.1667, 0.5082], ["Si", 0.1667, 0.5, 0.4685], ["Si", 0.3333, 0.8333, 0.4685], ["Si", 0.1667, 1.0, 0.4685], ["Si", 0.3333, 0.3333, 0.4685], ["Si", 0.5, 0.6667, 0.4685], ["Si", 0.5, 0.1667, 0.4685], ["Si", 0.6667, 0.5, 0.4685], ["Si", 0.8333, 0.8333, 0.4685], ["Si", 0.6667, 1.0, 0.4685], ["Si", 0.8333, 0.3333, 0.4685], ["Si", 0.0, 0.6667, 0.4685], ["Si", 0.0, 0.1667, 0.4685], ["C", 0.1667, 0.6667, 0.4553], ["C", 0.3333, 0.0, 0.4553], ["C", 0.1667, 0.1667, 0.4553], ["C", 0.3333, 0.5, 0.4553], ["C", 0.5, 0.8333, 0.4553], ["C", 0.5, 0.3333, 0.4553], ["C", 0.6667, 0.6667, 0.4553], ["C", 0.8333, 0.0, 0.4553], ["C", 0.6667, 0.1667, 0.4553], ["C", 0.8333, 0.5, 0.4553], ["C", 0.0, 0.8333, 0.4553], ["C", 0.0, 0.3333, 0.4553], ["Si", 0.1667, 0.6667, 0.4157], ["Si", 0.3333, 0.0, 0.4157], ["Si", 0.1667, 0.1667, 0.4157], ["Si", 0.3333, 0.5, 0.4157], ["Si", 0.5, 0.8333, 0.4157], ["Si", 0.5, 0.3333, 0.4157], ["Si", 0.6667, 0.6667, 0.4157], ["Si", 0.8333, 0.0, 0.4157], ["Si", 0.6667, 0.1667, 0.4157], ["Si", 0.8333, 0.5, 0.4157], ["Si", 0.0, 0.8333, 0.4157], ["Si", 0.0, 0.3333, 0.4157], ["C", 1.0, 0.5, 0.4027], ["C", 0.1667, 0.8333, 0.4027], ["C", 0.0, 0.0, 0.4027], ["C", 0.1667, 0.3333, 0.4027], ["C", 0.3333, 0.6667, 0.4027], ["C", 0.3333, 0.1667, 0.4027], ["C", 0.5, 0.5, 0.4027], ["C", 0.6667, 0.8333, 0.4027], ["C", 0.5, 1.0, 0.4027], ["C", 0.6667, 0.3333, 0.4027], ["C", 0.8333, 0.6667, 0.4027], ["C", 0.8333, 0.1667, 0.4027], ["Si", 1.0, 0.5, 0.363], ["Si", 0.1667, 0.8333, 0.363], ["Si", 0.0, 0.0, 0.363], ["Si", 0.1667, 0.3333, 0.363], ["Si", 0.3333, 0.6667, 0.363], ["Si", 0.3333, 0.1667, 0.363], ["Si", 0.5, 0.5, 0.363], ["Si", 0.6667, 0.8333, 0.363], ["Si", 0.5, 1.0, 0.363], ["Si", 0.6667, 0.3333, 0.363], ["Si", 0.8333, 0.6667, 0.363], ["Si", 0.8333, 0.1667, 0.363], ["C", 0.1667, 0.6667, 0.3498], ["C", 0.3333, 0.0, 0.3498], ["C", 0.1667, 0.1667, 0.3498], ["C", 0.3333, 0.5, 0.3498], ["C", 0.5, 0.8333, 0.3498], ["C", 0.5, 0.3333, 0.3498], ["C", 0.6667, 0.6667, 0.3498], ["C", 0.8333, 0.0, 0.3498], ["C", 0.6667, 0.1667, 0.3498], ["C", 0.8333, 0.5, 0.3498], ["C", 0.0, 0.8333, 0.3498], ["C", 0.0, 0.3333, 0.3498], ["H", 0.1667, 0.6667, 0.3274], ["H", 0.3333, 0.0, 0.3274], ["H", 0.1667, 0.1667, 0.3274], ["H", 0.3333, 0.5, 0.3274], ["H", 0.5, 0.8333, 0.3274], ["H", 0.5, 0.3333, 0.3274], ["H", 0.6667, 0.6667, 0.3274], ["H", 0.8333, 0.0, 0.3274], ["H", 0.6667, 0.1667, 0.3274], ["H", 0.8333, 0.5, 0.3274], ["H", 0.0, 0.8333, 0.3274], ["H", 0.0, 0.3333, 0.3274], ["Si", 0.0027, 0.5029, 0.9979], ["Si", 0.1732, 0.8354, 0.9988], ["Si", 0.0053, 0.0017, 0.0105], ["Si", 0.1687, 0.3359, 0.0], ["Si", 0.336, 0.6665, 0.9972], ["Si", 0.3341, 0.1638, 0.9974], ["Si", 0.5032, 0.5, 0.0005], ["Si", 0.6616, 0.827, 0.002], ["Si", 0.5034, 0.9976, 0.9996], ["Si", 0.6677, 0.3327, 0.9977], ["Si", 0.8366, 0.6734, 0.9988], ["Si", 0.8382, 0.1728, 0.9998], ["C", 0.1692, 0.668, 0.0119], ["C", 0.3368, 0.0007, 0.0119], ["C", 0.1714, 0.17, 0.0135], ["C", 0.3359, 0.5012, 0.0126], ["C", 0.4989, 0.8318, 0.0136], ["C", 0.4995, 0.3309, 0.0123], ["C", 0.6686, 0.6655, 0.0139], ["C", 0.8346, 0.9993, 0.0132], ["C", 0.6683, 0.1661, 0.0131], ["C", 0.8358, 0.5034, 0.0113], ["C", 0.0064, 0.8345, 0.0135], ["C", 0.0039, 0.3379, 0.0129], ["Si", 0.1675, 0.6668, 0.0518], ["Si", 0.3348, 0.0004, 0.0521], ["Si", 0.169, 0.1686, 0.0537], ["Si", 0.3336, 0.501, 0.0522], ["Si", 0.4986, 0.8323, 0.0527], ["Si", 0.4999, 0.3322, 0.0519], ["Si", 0.6662, 0.6651, 0.0529], ["Si", 0.8323, 0.0, 0.0537], ["Si", 0.6667, 0.167, 0.0523], ["Si", 0.8333, 0.5002, 0.0516], ["Si", 0.0011, 0.8319, 0.0537], ["Si", 0.0006, 0.3354, 0.0524], ["C", 0.1667, 0.5, 0.0658], ["C", 0.3333, 0.8333, 0.0658], ["C", 0.1667, 1.0, 0.0658], ["C", 0.3333, 0.3333, 0.0658], ["C", 0.5, 0.6667, 0.0658], ["C", 0.5, 0.1667, 0.0658], ["C", 0.6667, 0.5, 0.0658], ["C", 0.8333, 0.8333, 0.0658], ["C", 0.6667, 1.0, 0.0658], ["C", 0.8333, 0.3333, 0.0658], ["C", 0.0, 0.6667, 0.0658], ["C", 0.0, 0.1667, 0.0658], ["Si", 0.1667, 0.5, 0.1055], ["Si", 0.3333, 0.8333, 0.1055], ["Si", 0.1667, 1.0, 0.1055], ["Si", 0.3333, 0.3333, 0.1055], ["Si", 0.5, 0.6667, 0.1055], ["Si", 0.5, 0.1667, 0.1055], ["Si", 0.6667, 0.5, 0.1055], ["Si", 0.8333, 0.8333, 0.1055], ["Si", 0.6667, 1.0, 0.1055], ["Si", 0.8333, 0.3333, 0.1055], ["Si", 0.0, 0.6667, 0.1055], ["Si", 0.0, 0.1667, 0.1055], ["C", 0.1667, 0.6667, 0.1187], ["C", 0.3333, 0.0, 0.1187], ["C", 0.1667, 0.1667, 0.1187], ["C", 0.3333, 0.5, 0.1187], ["C", 0.5, 0.8333, 0.1187], ["C", 0.5, 0.3333, 0.1187], ["C", 0.6667, 0.6667, 0.1187], ["C", 0.8333, 0.0, 0.1187], ["C", 0.6667, 0.1667, 0.1187], ["C", 0.8333, 0.5, 0.1187], ["C", 0.0, 0.8333, 0.1187], ["C", 0.0, 0.3333, 0.1187], ["Si", 0.1667, 0.6667, 0.1582], ["Si", 0.3333, 0.0, 0.1582], ["Si", 0.1667, 0.1667, 0.1582], ["Si", 0.3333, 0.5, 0.1582], ["Si", 0.5, 0.8333, 0.1582], ["Si", 0.5, 0.3333, 0.1582], ["Si", 0.6667, 0.6667, 0.1582], ["Si", 0.8333, 0.0, 0.1582], ["Si", 0.6667, 0.1667, 0.1582], ["Si", 0.8333, 0.5, 0.1582], ["Si", 0.0, 0.8333, 0.1582], ["Si", 0.0, 0.3333, 0.1582], ["C", 1.0, 0.5, 0.1713], ["C", 0.1667, 0.8333, 0.1713], ["C", 0.0, 0.0, 0.1713], ["C", 0.1667, 0.3333, 0.1713], ["C", 0.3333, 0.6667, 0.1713], ["C", 0.3333, 0.1667, 0.1713], ["C", 0.5, 0.5, 0.1713], ["C", 0.6667, 0.8333, 0.1713], ["C", 0.5, 1.0, 0.1713], ["C", 0.6667, 0.3333, 0.1713], ["C", 0.8333, 0.6667, 0.1713], ["C", 0.8333, 0.1667, 0.1713], ["Si", 1.0, 0.5, 0.2109], ["Si", 0.1667, 0.8333, 0.2109], ["Si", 0.0, 0.0, 0.2109], ["Si", 0.1667, 0.3333, 0.2109], ["Si", 0.3333, 0.6667, 0.2109], ["Si", 0.3333, 0.1667, 0.2109], ["Si", 0.5, 0.5, 0.2109], ["Si", 0.6667, 0.8333, 0.2109], ["Si", 0.5, 1.0, 0.2109], ["Si", 0.6667, 0.3333, 0.2109], ["Si", 0.8333, 0.6667, 0.2109], ["Si", 0.8333, 0.1667, 0.2109], ["C", 0.1667, 0.6667, 0.2241], ["C", 0.3333, 0.0, 0.2241], ["C", 0.1667, 0.1667, 0.2241], ["C", 0.3333, 0.5, 0.2241], ["C", 0.5, 0.8333, 0.2241], ["C", 0.5, 0.3333, 0.2241], ["C", 0.6667, 0.6667, 0.2241], ["C", 0.8333, 0.0, 0.2241], ["C", 0.6667, 0.1667, 0.2241], ["C", 0.8333, 0.5, 0.2241], ["C", 0.0, 0.8333, 0.2241], ["C", 0.0, 0.3333, 0.2241], ["H", 0.1667, 0.6667, 0.2466], ["H", 0.3333, 0.0, 0.2466], ["H", 0.1667, 0.1667, 0.2466], ["H", 0.3333, 0.5, 0.2466], ["H", 0.5, 0.8333, 0.2466], ["H", 0.5, 0.3333, 0.2466], ["H", 0.6667, 0.6667, 0.2466], ["H", 0.8333, 0.0, 0.2466], ["H", 0.6667, 0.1667, 0.2466], ["H", 0.8333, 0.5, 0.2466], ["H", 0.0, 0.8333, 0.2466], ["H", 0.0, 0.3333, 0.2466], ["Sr", 0.129, 0.7529, 0.723], ["Hf", 0.738, 0.0932, 0.8786], ["N", 0.7927, 0.6859, 0.8204], ["N", 0.6649, 0.3219, 0.9627], ["Sr", 0.9418, 0.4675, 0.8646], ["O", 0.6593, 0.8312, 0.6086], ["Hf", 0.1503, 0.0183, 0.7667], ["O", 0.8258, 0.1788, 0.8066], ["O", 0.7424, 0.9538, 0.8507], ["O", 0.7164, 0.2594, 0.9047], ["Hf", 0.5485, 0.245, 0.884], ["O", 0.1054, 0.5435, 0.9026], ["N", 0.6463, 0.3227, 0.6124], ["Hf", 0.4934, 0.2817, 0.7637], ["O", 0.0734, 0.0314, 0.9167], ["Sr", 0.7126, 0.5273, 0.9344], ["O", 0.1729, 0.3417, 0.6066], ["O", 0.6488, 0.6611, 0.7205], ["O", 0.8331, 0.2845, 0.659], ["Hf", 0.4946, 0.637, 0.7507], ["Sr", 0.2942, 0.7895, 0.6416], ["O", 0.5193, 0.2726, 0.8104], ["Sr", 0.8329, 0.8463, 0.8857], ["Sr", 0.5637, 0.0003, 0.7456], ["Hf", 0.7064, 0.5176, 0.7085], ["O", 0.2475, 0.3686, 0.6662], ["O", 0.6577, 0.8231, 0.9682], ["Hf", 0.2648, 0.8328, 0.8778], ["O", 0.8793, 0.573, 0.7318], ["N", 0.7071, 0.9924, 0.9164], ["O", 0.3432, 0.0547, 0.6659], ["O", 0.4846, 0.344, 0.9104], ["O", 0.8554, 0.9391, 0.664], ["Sr", 0.2028, 0.1896, 0.876], ["O", 0.3851, 0.6985, 0.7244], ["O", 0.508, 0.9885, 0.9646], ["O", 0.6354, 0.8165, 0.7655], ["O", 0.1738, 0.8375, 0.9637], ["Hf", 0.9495, 0.1145, 0.8318], ["O", 0.3699, 0.7651, 0.8513], ["O", 0.4212, 0.6492, 0.6612], ["O", 0.494, 0.4995, 0.6091], ["N", 0.3072, 0.1511, 0.9614], ["O", 0.5266, 0.3366, 0.722], ["Hf", 0.5323, 0.7993, 0.9348], ["Hf", 0.002, 0.8475, 0.8225], ["O", 0.6746, 0.4303, 0.8609], ["Hf", 0.1748, 0.6683, 0.9383], ["O", 0.0622, 0.957, 0.7292], ["Hf", 0.6208, 0.4868, 0.8246], ["Sr", 0.5872, 0.7927, 0.8175], ["Sr", 0.6808, 0.0105, 0.6395], ["O", 0.8355, 0.1693, 0.6073], ["O", 0.0017, 0.0145, 0.6077], ["Sr", 0.2871, 0.1901, 0.6985], ["Sr", 0.3687, 0.5772, 0.8817], ["O", 0.3289, 0.5815, 0.7826], ["Hf", 0.2729, 0.5412, 0.694], ["Hf", 0.2241, 0.9938, 0.9297], ["N", 0.9454, 0.2258, 0.8697], ["Sr", 0.0201, 0.3158, 0.9256], ["N", 0.9861, 0.9999, 0.7926], ["Hf", 0.3322, 0.4922, 0.6291], ["Hf", 0.3246, 0.4127, 0.7998], ["O", 0.9945, 0.4984, 0.6098], ["Hf", 0.3498, 0.3451, 0.9429], ["Sr", 0.018, 0.865, 0.6381], ["O", 0.8067, 0.123, 0.7279], ["O", 0.4494, 0.5042, 0.8355], ["Sr", 0.2613, 0.7497, 0.8065], ["N", 0.7732, 0.5327, 0.6699], ["O", 0.8515, 0.7118, 0.9659], ["O", 0.1078, 0.8246, 0.7831], ["O", 0.1637, 0.828, 0.6082], ["N", 0.341, 0.6731, 0.9613], ["N", 0.479, 0.0003, 0.612], ["Hf", 0.4573, 0.1533, 0.6298], ["O", 0.3182, 0.1677, 0.607], ["O", 0.5872, 0.6811, 0.9113], ["Sr", 0.8919, 0.9742, 0.9517], ["O", 0.1763, 0.3264, 0.966], ["O", 0.1394, 0.6079, 0.6852], ["N", 0.5406, 0.4967, 0.7782], ["O", 0.501, 0.9546, 0.7977], ["Sr", 0.9811, 0.2222, 0.7642], ["Sr", 0.9084, 0.3566, 0.7042], ["N", 0.8443, 0.1691, 0.9648], ["O", 0.018, 0.5134, 0.9631], ["O", 0.3215, 0.6467, 0.6076], ["O", 0.3562, 0.0672, 0.7515], ["O", 0.2723, 0.2448, 0.7721], ["N", 0.3497, 0.0483, 0.8908], ["O", 0.3647, 0.7827, 0.9099], ["O", 0.2491, 0.367, 0.9104], ["O", 0.1189, 0.7926, 0.9106], ["O", 0.1512, 0.3841, 0.7215], ["Hf", 0.8239, 0.4359, 0.6353], ["O", 0.5068, 0.5, 0.9658], ["Sr", 0.819, 0.7177, 0.7675], ["Sr", 0.8292, 0.9272, 0.711], ["Sr", 0.6768, 0.6832, 0.6427], ["N", 0.0203, 0.9875, 0.851], ["O", 0.1057, 0.7525, 0.8456], ["O", 0.1398, 0.3026, 0.8199], ["Sr", 0.0068, 0.1898, 0.6402], ["Hf", 0.6753, 0.1565, 0.9452], ["Hf", 0.6275, 0.1513, 0.8093], ["O", 0.6117, 0.1448, 0.8527], ["O", 0.6518, 0.2356, 0.769], ["O", 0.8358, 0.6549, 0.6106]]}, "definitions": "The barrier for holes is the channel's valence edge less the insulator's, and that for electrons is the insulator's conduction edge less the channel's. By our own rule, the glass's valence edge passes over one filled level for every 20 anions, which in oxides usually puts it 0.2 to 0.7 eV under the highest, and with nitrogen can put it further. Its conduction edge passes over up to as many empty levels that are spread over fewer than ten atoms.", "run_times": ["r²SCAN and HSE06 on the channel's crystal (8 atoms): 8 s on 16 vCPUs (Intel Xeon).", "melt, quench and vibrations of the glass with PET-MAD, 6 runs (104 atoms): 900 to 2,982 s each on 4 vCPUs (AMD EPYC, Intel Xeon).", "r²SCAN relaxation of the glass in the DFT code, 6 runs (104 atoms): 321 to 3,082 s each on 16 vCPUs (AMD EPYC, Intel Xeon).", "levels of the glass in the DFT code, once with HSE06 and twice with dielectric-dependent PBE0, 6 runs (104 atoms): 497 to 1,099 s each on 16 vCPUs (AMD EPYC, Intel Xeon).", "melt and quench of the insulator on the channel with PET-MAD, 10 runs (278 atoms): 1,179 to 1,968 s each on 16 vCPUs (AMD EPYC).", "r²SCAN relaxation of the stack in the DFT code, 10 runs (374 atoms): 199 to 702 s each on 16 vCPUs (AMD EPYC, Intel Xeon)."]}